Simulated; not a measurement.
{"formula": "YCoOs", "space_group": "Imma", "property": "magnetic ground state among collinear orders", "method": {"name": "r²SCAN", "program": "dft", "known_error": "On metals of V to Ni other than oxides and halides in our tests, it told rightly whether a magnet has a net moment or is an antiferromagnet in 82 of 96, made strong magnets' net moments 14% too large on average, and gave moments to 13 of 22 that have no magnetic order. Its competing phases and elements may have used any of our builds. Put on one zero, their energies agreed within 0.13 meV per atom in nine of ten, but about one magnetic run in fifty ended in another state."}, "notes": ["The moments are spins alone, and a site's is that within a sphere whose radius is about 0.4 of its atom's shortest bond.", "The values with spin–orbit coupling rest on a further run, with no atom moved and the spins started along c. All the others leave it out.", "Plain r²SCAN's moments in the antiferromagnetic metals that we tested were about right where the measured ones are large, but 1 to 2 μB too high where those are about 2 μB or less. Plain r²SCAN also gives moments, small or large, to many metals that have no magnetic order."], "caution": "Some of these results are doubtful; see the notes after them.", "values": {"magnetic_order": "antiferromagnetic", "kind_of_order_is_decided_in_this_method": true, "net_moment_μB_per_formula_unit": 0.0, "site_moments_μB": {"Co": [1.64, -1.64]}, "with_spin_orbit": {"sizes_of_spin_moments_μB": {"Co": 1.64}}, "without_it_on_the_same_k_points": {"sizes_of_spin_moments_μB": {"Co": 1.65}}, "list_of_orders": [{"order": "the ground state's order (spins opposed in all of the Co–Co pairs at 2.62 Å, all at 4.58 Å and none at 5.07 Å)", "energy_meV_per_magnetic_atom": -12.6}, {"order": "parallel spins", "energy_meV_per_magnetic_atom": 0}, {"order": "spins opposed in none of the Co–Co pairs at 2.62 Å, half at 4.58 Å and all at 5.07 Å", "energy_meV_per_magnetic_atom": 13.1}, {"order": "spins opposed in half of the Co–Co pairs at 2.62 Å, half at 4.58 Å and none at 5.07 Å", "energy_meV_per_magnetic_atom": 16.4}]}, "structure": {"cell": {"a": 5.131, "b": 5.366, "c": 7.362}, "sites": [["Y", "4e", 0, 0.25, 0.62], ["Co", "4a", 0, 0, 0], ["Os", "4c", 0.25, 0.25, 0.25]], "relaxed_in": "r²SCAN", "starting_structure": "a calculated one, made by putting other elements into a structure from the Materials Project or the Crystallography Open Database and relaxing it with the learned potential PET-OMat"}, "ground_state": {"method": "r²SCAN", "program": "dft", "energy_above_hull_meV_per_atom": 0}, "notes_on_the_results": {"notes": ["By their coarse meshes of k-points, the list's energies can be several meV off.", "Spins are opposed in all of the Co–Co pairs at 2.68 Å. The spins form alternating (011) layers, 2.2 Å apart.", "This is the lowest state found from ten collinear starts. The list's distances and energies, per Co, are from rougher runs with fewer k-points, on the structure relaxed from parallel spins. With the two compared states relaxed and with the full k-points, this state lies 42 meV per Co below parallel spins. The list leaves out further states, from +53 up.", "This order ends lower than in the list, after a relaxation that strains the crystal by up to 3.6%."]}}